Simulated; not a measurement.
{"formula": "Sr2Bi2Ti2OF2", "space_group": "I4/mmm", "property": "vacancy", "of": {"defect": "Ti vacancy", "charge": 0}, "method": {"name": "r²SCAN supercell, relaxed in a fixed cell", "program": "dft", "known_error": "In 25 pure metals the vacancy's energy was 0.3 eV from the measured one on average and up to 1.1 eV off; no alloy or metallic compound was checked, and of magnetic compounds only two oxides, whose O vacancies were 0.3 and 0.9 eV too high."}, "notes": ["It is in an antiferromagnetic supercell of 72 atoms that repeats every 11.7 Å.", "In the compound the chemical potential of Ti is at most its element's, and wherever it is lower, the vacancy costs less by as much.", "The values leave out spin–orbit coupling.", "The remaining notes are on the crystal's structure and ground state.", "Without a U, r²SCAN can turn an insulating oxide or halide with moments into a metal.", "r²SCAN can give a metal moments that are too large, or that the real one lacks, and can choose the wrong order."], "caution": "The crystal's structure or ground state is in some doubt; see the notes after the results.", "structure": {"cell": {"a": 4.135, "c": 21.483}, "sites": [["Sr", "4e", 0, 0, 0.1856], ["Bi", "4e", 0, 0, 0.4022], ["Ti", "4c", 0, 0.5, 0], ["O", "2a", 0, 0, 0], ["F", "4d", 0, 0.5, 0.25]], "relaxed_in": "r²SCAN", "starting_structure": "a calculated one from the Materials Project"}, "values": {"formation_energy_with_its_atom_put_in_its_element_eV": 2.04, "the_same_with_no_atom_moved_eV": 2.64, "element_as": "ω-Ti (space group P6/mmm, lower in r²SCAN than its usual form)", "change_of_net_moment_muB": 1.0}, "ground_state": {"method": "r²SCAN", "program": "dft", "energy_above_hull_meV_per_atom": 0, "magnetic_order": "antiferromagnetic"}, "notes_on_the_results": {"notes": ["A magnetic order or a slight distortion makes its Ti atoms unlike, and this is the cheapest that was calculated.", "Relaxing moves the nearest atoms: 2 O by 0.12 Å outwards.", "A learned potential (PET-OMat) gave DFT its first guesses, and found no other low minimum by pushing the atoms around this vacancy. Also relaxed: another Ti, 0.06 eV higher (its largest move is Ti's 0.15 Å).", "The remaining notes are on the crystal's structure and ground state.", "In its magnetic order, a distortion strains the crystal by up to 0.8% and shifts atoms by up to 0.06 Å, which is averaged out in the structure that is given.", "Spin–orbit coupling takes the ground state's density of states at the Fermi level from 0.06 to 0.01 per eV per atom."]}, "run_times": {"this_property": ["The learned potential PET-OMat, relaxations of a supercell with a vacancy (71 atoms, 2 defect positions): 49 s on 16 vCPUs (AMD EPYC).", "r²SCAN relaxation in a fixed cell, 3 runs (18 k-points, spin-polarised): from 3.4 min (72 atoms, 6 steps) to 5.0 min (71 atoms, 5 steps) on 16 vCPUs (AMD EPYC), summing to 13 min.", "r²SCAN single point, 4 runs (spin-polarised): from 36 s (18 atoms, 72 k-points) to 3.0 min (71 atoms, 18 k-points) on 16 vCPUs (AMD EPYC), summing to 9.1 min.", "r²SCAN single point, 2 runs (71 atoms, 120 k-points, spin-polarised): 8.6 to 9.8 min each on 32 vCPUs (AMD EPYC).", "Together these used 16 vCPU-hours.", "Its runs, timed or not, include those on the perfect crystal, but not any shared ones behind its element's energy."]}}